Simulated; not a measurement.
{"film": "amorphous In–Ga–Zn oxide (In:Ga:Zn = 2:1:3)", "defect": "one added H", "method": "Plane-wave PAW DFT in VASP 6.6.1, with the potentials In_d, Ga_d_GW, Zn, O and H, at 450 eV, in a periodic amorphous cell of about 72 metal atoms, made self-consistent at the one k-point (¼, ¼, ¼). Each run begins with a rough one in PBEsol, which in a charged cell gives a BRMIX warning, as it starts from neutral atoms. Every run is a single point at a structure that r²SCAN relaxed in our DFT code, in a cell that a learned potential had quenched. A defect's structure is a minimum from a search about one site. It needn't be the lowest there, nor its charge the stable one. The cell has one defect for about 100 O, and a uniform background cancels any charge. Its O are matched to the perfect film's by the least movement, which also names any vacant site, and a distance from the defect is from the nearest of that site and its H. r²SCAN and LAK are meta-GGAs, and HSE06 is a screened hybrid. A hyperfine coupling, as ESR or ENDOR sees it, is between the cell's one unpaired electron and a nucleus, with the atoms at rest, scalar relativity and no spin–orbit coupling. It has an isotropic (Fermi contact) part and a dipolar one, and its principal values include both. The core's polarisation is included for O, and left out for the metals. The nuclear g-factors are 5.586 for ¹H, −0.758 for ¹⁷O, 1.231 for ¹¹⁵In, 1.344 for ⁶⁹Ga and 0.350 for ⁶⁷Zn, from PySCF's table. An atom's spin is that within its own sphere, so the atoms' spins add up to less than one, and H's small sphere holds only about 37% of a neutral H atom's. The spread is the share of the atoms over which the spin lies, by the participation ratio of their spins' sizes. The pattern's standard deviation is that in field of all the ESR lines together, resolved splittings included, from the couplings of all the cell's In, Ga and H, taken as those isotopes, over all directions, at a g of 2 and in a much greater field. It isn't one line's width, and where one nucleus gives most of it, ESR may see separate lines. In, Ga and Zn count as bonded to O within 2.65, 2.35 and 2.5 Å, and to H within 2.45, 2.2 and 2.25, and H to O within 1.3.", "film's_making": "The film is modelled by 7 cubic, periodic and stoichiometric cells of 162 atoms, with no surface and no hydrogen of their own. A learned potential cooled each from a melt, at 10 K/ps from 1,900 to 700 K, at no pressure. 3 more of this film's cells were dropped for beginning to crystallise. r²SCAN relaxed the cells to zero pressure, though a cube keeps a shear stress of about 1 GPa, and aged them: it put a vacancy (neutral, and +2) or a proton at each O, or a hydride beside each metal atom, relaxed, undid that and relaxed again, and kept any form that was over 0.04 eV lower with no O–O or metal–metal bond. A wider search can still find lower ones. A sputtered or ALD film isn't made so, and its structure may differ.", "known_errors": "Such a form is almost never the stable one, and many sites have none. Of about 2,100, 99% lay over the mean of the two neighbouring charges in HSE06, and a neutral H atom by 1.7 to 3.2 eV. In eight small radicals in r²SCAN, each element's largest principal values were on average within 3% of those of PySCF with all electrons. In another, whose spin lies in a p orbital of O, r²SCAN's isotropic part there was 50% too large, and HSE06's 4%. At a Zn with spin in its d shell, the core's term that is left out can exceed the isotropic coupling. In six defects' cells in r²SCAN, four k-points moved the largest isotropic coupling by at most 3%, though in three the gap closed, so a larger cell, which wasn't tried, might not hold the electron so. LAK's and HSE06's values are at r²SCAN's structure, and would differ at their own. No second code has repeated a film.", "lab_check": "Against the largest principal values at ten nuclei, of interstitial Zn in ZnSe, H in CaF₂, muonium in MgO and the radicals ZnH, GaO and InO, HSE06's median miss was 5%, with eight within 30%, which passes our bars of 15% and three quarters. r²SCAN's was 5%, and LAK's 6%. But the only Ga and In among them, in GaO and InO, were 46 and 68% too small in HSE06, 30 and 44% in r²SCAN, and 10 and 12% in LAK. We found no measured coupling of a vacancy, or in a film.", "series": "Hyperfine couplings: added H atoms in amorphous In–Ga–Zn oxide (In:Ga:Zn = 2:1:3)", "cell": {"name": "cell 5, site 88", "atoms_with_no_defect": "In24 Ga12 Zn36 O90", "side_Å": 12.71, "film's_density_g/cm³": 6.06}, "charge": "0", "hydrogen_is": "H on metal", "about_this_form": ["This form is a minimum in r²SCAN, but not in HSE06. Relaxing it in HSE06 in our DFT code led to another structure, with a move of 1.8 Å and a formation energy about 2.6 eV lower, whose highest electron lies in the conduction band. All values here, HSE06's included, are at r²SCAN's structure."], "electrons": "one fewer than O²⁻, OH⁻, H⁻ and H₂ need, as with a neutral H atom or a hole on O", "energy_over_the_mean_of_the_two_neighbouring_charges'_forms_(at_−1,_the_one_that_was_searched_as_H⁻_on_metal)_in_HSE06_in_dft,_which_is_positive_if_this_form_is_never_the_stable_one_eV": 2.31, "spin's_spread": {"r²SCAN": 0.092, "LAK": 0.093, "HSE06": 0.064}, "atom_with_the_most_spin_in_its_sphere": {"r²SCAN": "O 119", "LAK": "O 119", "HSE06": "H 162"}, "nuclei,_which_are_any_H_and_the_atoms_with_the_most_spin_or_contact_density": [{"nucleus": "¹H of atom 162", "neighbours_(and_how_many_O_each_metal_has)": "Zn at 1.71 Å (3 O), Zn at 1.78 Å (4 O), Zn at 2.05 Å (4 O); nearest O at 2.52 and 2.60 Å", "spin_in_s,_p_and_d": {"r²SCAN": "0.106 0.000 0.000", "LAK": "0.103 0.000 0.000", "HSE06": "0.148 0.000 0.000"}, "isotropic_coupling_MHz": {"HSE06": 565}, "principal_values_MHz": {"HSE06": [564, 565, 566]}}, {"nucleus": "¹⁷O of atom 119", "neighbours_(and_how_many_O_each_metal_has)": "Zn at 1.94 Å (4 O), Zn at 1.98 Å (4 O), Zn at 1.98 Å (4 O), Zn at 2.07 Å (4 O)", "from_the_defect_Å": 2.52, "in_the_perfect_film": "Zn at 1.90 Å (4 O), Zn at 1.94 Å (4 O), Zn at 2.00 Å (4 O), Zn at 2.14 Å (5 O)", "moved_from_there_Å": 1.21, "spin_in_s,_p_and_d": {"r²SCAN": "0.002 0.119 0.000", "LAK": "0.003 0.125 0.000", "HSE06": "0.003 0.138 0.000"}, "isotropic_coupling_MHz": {"HSE06": -10.4}, "principal_values_MHz": {"HSE06": [15.7, 16.0, -62.9]}}, {"nucleus": "¹⁷O of atom 151", "neighbours_(and_how_many_O_each_metal_has)": "Zn at 1.91 Å (3 O), Zn at 1.92 Å (5 O), Zn at 1.96 Å (5 O), Zn at 2.36 Å (4 O)", "from_the_defect_Å": 2.6, "in_the_perfect_film": "Zn at 1.93 Å (4 O), Zn at 1.96 Å (5 O), Zn at 1.99 Å (4 O), Zn at 2.06 Å (4 O)", "moved_from_there_Å": 0.12, "spin_in_s,_p_and_d": {"r²SCAN": "0.003 0.105 0.000", "LAK": "0.003 0.108 0.000", "HSE06": "0.004 0.134 0.000"}, "isotropic_coupling_MHz": {"HSE06": -19.8}, "principal_values_MHz": {"HSE06": [5.5, 5.7, -70.6]}}, {"nucleus": "⁶⁷Zn of atom 62", "neighbours": "O at 1.86, 1.91 and 1.99 Å; H at 1.71 Å; nearest metal Zn at 2.69 Å", "from_the_defect_Å": 1.71, "in_the_perfect_film": "O at 1.88, 1.99, 2.00 and 2.03 Å; nearest metal Zn at 2.76 Å", "moved_from_there_Å": 0.36, "spin_in_s,_p_and_d": {"r²SCAN": "-0.005 0.012 0.042", "LAK": "-0.005 0.011 0.043", "HSE06": "-0.007 0.017 0.043"}, "isotropic_coupling_MHz": {"HSE06": -32.2}, "principal_values_MHz": {"HSE06": [-15.2, -37.9, -43.5]}}, {"nucleus": "⁶⁷Zn of atom 67", "neighbours": "O at 1.93, 1.95, 1.98 and 2.36 Å; H at 1.78 Å; nearest metal Zn at 2.69 Å", "from_the_defect_Å": 1.78, "in_the_perfect_film": "O at 1.90, 1.90, 1.94 and 2.06 Å; nearest metal Zn at 2.76 Å", "moved_from_there_Å": 0.57, "spin_in_s,_p_and_d": {"r²SCAN": "-0.008 -0.005 0.049", "LAK": "-0.008 -0.006 0.051", "HSE06": "-0.012 -0.006 0.051"}, "isotropic_coupling_MHz": {"HSE06": -51.3}, "principal_values_MHz": {"HSE06": [-40.6, -51.8, -61.5]}}, {"nucleus": "⁶⁷Zn of atom 56", "neighbours": "O at 1.87, 1.98, 1.98 and 2.06 Å; nearest metal Zn at 2.60 Å", "from_the_defect_Å": 4.36, "in_the_perfect_film": "O at 1.81, 1.85 and 2.02 Å; nearest metal Zn at 2.88 Å", "moved_from_there_Å": 0.1, "spin_in_s,_p_and_d": {"r²SCAN": "-0.007 -0.003 0.044", "LAK": "-0.007 -0.003 0.047", "HSE06": "-0.007 -0.002 0.025"}, "isotropic_coupling_MHz": {"HSE06": -30.7}, "principal_values_MHz": {"HSE06": [-27.7, -28.2, -36.1]}}, {"nucleus": "⁶⁷Zn of atom 57", "neighbours": "O at 1.93, 1.94, 2.11 and 2.17 Å; H at 2.05 Å; nearest metal Zn at 2.87 Å", "from_the_defect_Å": 2.05, "in_the_perfect_film": "O at 1.90, 1.90, 1.98 and 2.09 Å; nearest metal Zn at 2.91 Å", "moved_from_there_Å": 1.78, "spin_in_s,_p_and_d": {"r²SCAN": "-0.003 0.001 0.019", "LAK": "-0.002 0.001 0.019", "HSE06": "-0.004 0.001 0.018"}, "isotropic_coupling_MHz": {"HSE06": -18.2}, "principal_values_MHz": {"HSE06": [-12.7, -20.3, -21.5]}}], "ESR_pattern's_standard_deviation_mT": {"whole": {"r²SCAN": 8.4, "LAK": 8.2, "HSE06": 10.9}, "without_the_nucleus_that_adds_most": {"r²SCAN": 4.0, "LAK": 4.1, "HSE06": 4.2}}, "run_times": ["r²SCAN single point with spin, and hyperfine couplings, in VASP (163 atoms): 1,587 s on 16 vCPUs (Intel Xeon).", "LAK single point with spin, and hyperfine couplings, in VASP (163 atoms): 2,212 s on 16 vCPUs (Intel Xeon).", "HSE06 single point with spin, and hyperfine couplings, in VASP (163 atoms): 3,393 s on 32 vCPUs (Intel Xeon)."]}